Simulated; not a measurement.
{"formula": "SnIrSe3", "space_group": "P2_1/m", "property": "one free layer's structure and bands, and the energy to peel it off the crystal", "method": {"name": "r²SCAN+rVV10", "program": "dft", "known_error": "In our tests its exfoliation energies lay within the wide scatter of measurements for three crystals and 35% under the one measurement for a fourth, and of gapless layers only graphene has been compared, whose work function it put 0.3 eV too low."}, "notes": ["The layer's values leave out spin–orbit coupling.", "The shortest contact between the crystal's layers is Se–Se.", "The layer was relaxed with about 14 Å of vacuum between its images, keeping its symmetry, and wasn't tested for distortions or unstable vibrations. Its cell is converged to about 0.3% by its stress, with any steps made between relaxations in fixed cells.", "The space group and the ground state are the bulk crystal's, as are the sizes of the errors in the later notes, though their warnings about the method hold for the layer too."], "caution": "Some of these results are doubtful; see the notes after them.", "values": {"exfoliation_energy_meV_per_Å2": 21.8, "exfoliation_energy_meV_per_atom": 56, "exfoliation_energy_from_a_better_stacking_meV_per_Å2": 23.8, "layer_band_gap_eV": 0.0, "layer_states_at_fermi_level_per_eV_per_atom": 0.28, "layer_band_overlap_eV": 0.28, "layer_work_function_eV": 5.35, "layer_magnetic_order": "none", "layer_thickness_between_outermost_nuclei_Å": 6.23, "layer_strain_when_freed_percent": {"least": -0.4, "greatest": -0.2}, "layer_spacing_in_the_crystal_Å": 9.03, "shortest_contact_between_layers_Å": 3.72}, "structure": {"free_layer": {"layer_group_in_its_standard_setting": "p2_1/m11", "cell": {"a": 3.792, "b": 6.665, "gamma": 90.0}, "columns": ["element", "x", "y", "height_Å"], "atoms": [["Sn", 0.25, 0.9292, -1.815], ["Sn", 0.75, 0.0708, 1.815], ["Ir", 0.75, 0.4278, -1.592], ["Ir", 0.25, 0.5722, 1.592], ["Se", 0.75, 0.1283, -3.116], ["Se", 0.25, 0.5696, -2.938], ["Se", 0.25, 0.3011, -0.165], ["Se", 0.75, 0.6989, 0.165], ["Se", 0.75, 0.4304, 2.938], ["Se", 0.25, 0.8717, 3.116]], "relaxed_in": "r²SCAN+rVV10"}, "bulk_crystal": {"cell": {"a": 6.695, "b": 3.798, "c": 9.037, "beta": 91.64}, "sites": [["Sn", "2e", 0.0813, 0.25, 0.2005], ["Ir", "2e", 0.4202, 0.25, 0.8243], ["Se", "2e", 0.1152, 0.25, 0.6574], ["Se", "2e", 0.4455, 0.25, 0.3249], ["Se", "2e", 0.6993, 0.25, 0.0174]], "relaxed_in": "r²SCAN+rVV10", "starting_structure": "a calculated one from the Alexandria database"}}, "ground_state": {"method": "r²SCAN+rVV10", "program": "dft", "energy_above_hull_meV_per_atom": 101, "magnetic_order": "none"}, "notes_on_the_results": {"notes": ["By an estimate from runs of rigid layers, the crystal would gain 2.0 meV/Å² by sliding its layers to another stacking.", "The layer's bands overlap only slightly, and the method makes gaps too narrow, so the real layer may have one."]}, "run_times": {"this_property": ["r²SCAN+rVV10 single point, 12 runs (10 atoms): from 13 s to 81 s (both of those: 1,080 k-points) on 16 vCPUs, summing to 8.5 min.", "r²SCAN+rVV10 relaxation in a fixed cell, 4 runs (10 atoms, 135 k-points, cell with vacuum): from 10 s (4 steps) to 27 s (6 steps) on 16 vCPUs, summing to 84 s.", "r²SCAN+rVV10 single point with band energies, 2 runs (10 atoms, 135 k-points, cell with vacuum): 7 s (bands at 30 k-points) and 30 s (bands at 135 k-points) on 16 vCPUs.", "Together these used 2.8 vCPU-hours."]}}